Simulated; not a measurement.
{"formula": "SrC2O2N2", "space_group": "R3c", "property": "band gap", "method": {"name": "HSE06, without phonons or spin–orbit coupling, but for the values that name the coupling", "program": "dft"}, "notes": ["Coordinates of k are in the reciprocal axes of the conventional cell."], "structure": {"cell": {"a": 11.913, "c": 12.558}, "sites": [["Sr", "18b", 0.0049, 0.3574, 0], ["C", "18b", 0.1204, 0.022, 0.1416], ["C", "18b", 0.1263, 0.0423, 0.8811], ["O", "18b", 0.141, 0.4277, 0.8132], ["O", "18b", 0.1703, 0.4175, 0.5421], ["N", "18b", 0.0231, 0.1247, 0.6406], ["N", "18b", 0.0441, 0.1306, 0.3827]], "relaxed_in": "r²SCAN", "starting_structure": "a measured one from the Crystallography Open Database"}, "values": {"band_gap_eV": 5.38, "gap_type": "indirect, but nearly direct", "valence_top_at": "Γ", "conduction_bottom_at": "zone-boundary point k = (0.5, 0.5, 0)", "least_direct_gap_eV": 5.4, "least_direct_gap_at": "zone-boundary point k = (0.5, 0.5, 0)", "band_gap_with_spin_orbit_eV": 5.38}, "ground_state": {"method": "r²SCAN", "program": "dft", "energy_above_hull_meV_per_atom": 0, "band_gap_eV": 4.47, "magnetic_order": "none"}, "notes_on_the_results": {"notes": ["Spin–orbit coupling doesn't change the gap in r²SCAN on this structure, and so is taken not to change HSE06's."], "on_the_method": {"known_error": "In our tests on crystals other than halides to which it gave 4 to 6 eV, HSE06 missed 14 measured band gaps by 0.4 eV on average, nearly always too narrow, and 28 edges of absorption by as much, either way."}}, "run_times": {"this_property": ["HSE06 single point with band energies (42 atoms, 3×3×3 k-mesh, bands at 1 k-point): 95 s on 16 vCPUs (AMD EPYC).", "r²SCAN+SOC single point with band energies (42 atoms, 3×3×3 k-mesh, with a search for the band edges): 17 min on 16 vCPUs (AMD EPYC).", "Together these used 5.0 vCPU-hours.", "Of these, the runs added for a study of the band edges with spin–orbit coupling used 4.6 vCPU-hours."]}}